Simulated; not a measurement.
{"formula": "Na3Au(S2O3)2·2H2O", "space_group": "P2_1/c", "property": "orbital make-up of the electronic states", "method": {"name": "r²SCAN, with Löwdin's projections of the states", "program": "our DFT code", "known_error": "In our tests on 61 crystals, our DFT code and VASP agreed within 0.05 eV on a centre and 1 point on a share nine times in ten, but another choice of orbitals often changes a share by 10 to 60% of itself, and typically moves a centre by 0.1 eV, or by 0.3 for an early metal's d and 0.7 for a metal's p."}, "notes": ["Our DFT code projects the states on free atoms' orbitals, made orthogonal by Löwdin's method, and our own script averages over energy, so counts and shares are approximate.", "A shell's centre is the mean energy of the middle 80% of its filled states, over all its element's atoms, and its marks are the means around their 10% and 90% points. Its count includes its share of the bonds, so a formally empty shell has one too.", "What a shell has below the lowest energy that is counted, as in the 2s bands of N, O and F, is left out, so its count can be short.", "Energies are from the valence-band top, and states are counted down to −12 eV. A shell may have gaps between its marks, so its centre is a mean and needn't be a level. Weight in a distant band can pull a mark far out, and the centre too.", "The shares of the highest filled and the lowest empty state are means over any states that are degenerate with them. Those within 0.3 eV can differ, since a flatter band nearby can outweigh that state.", "These states are calculated without spin–orbit coupling, which would split Au 5d.", "The remaining notes are on the crystal's structure and ground state.", "In our tests on compounds of Rh, Ir, Pd, Pt or Au with oxygen or a halogen, the gap in r²SCAN was typically 30 to 50% narrower than HSE06's, which may itself be too wide.", "With spin–orbit coupling a gap in r²SCAN is usually too narrow, so it needn't be nearer the real one than the gap without."], "caution": "Some of these results are doubtful; see the notes after them.", "values": {"filled_shells": {"Au 5d": {"electrons_per_atom": 9.6, "centre_eV": -2.29, "lower_mark_eV": -3.9, "upper_mark_eV": -0.8}, "H 1s": {"electrons_per_atom": 0.4, "centre_eV": -7.52, "lower_mark_eV": -8.4, "upper_mark_eV": -4.5}, "S 3p": {"electrons_per_atom": 2.9, "centre_eV": -3.25, "lower_mark_eV": -7.2, "upper_mark_eV": -0.2}, "O 2p": {"electrons_per_atom": 4.9, "centre_eV": -3.99, "lower_mark_eV": -7.6, "upper_mark_eV": -1.7}}, "shares_within_0.3_eV_of_the_valence_band_top_percent": {"S 3p": 62, "Au 5d": 21, "O 2p": 12, "the rest": 5}, "shares_within_0.3_eV_of_the_conduction_band_bottom_percent": {"S 3p": 37, "O 2p": 12, "Au 5d": 2, "H 1s": 1, "the rest": 49}, "shares_of_the_highest_filled_state_percent": {"S 3p": 61, "Au 5d": 23, "O 2p": 9, "the rest": 7}, "shares_of_the_lowest_empty_state_percent": {"S 3p": 34, "O 2p": 9, "Au 5d": 4, "H 1s": 1, "the rest": 52}}, "structure": {"cell": {"a": 5.43, "b": 11.355, "c": 18.143, "beta": 97.93}, "sites": [["Na", "4e", 0.1495, 0.1748, 0.2829], ["Na", "4e", 0.1832, 0.5891, 0.8752], ["Na", "4e", 0.2567, 0.6045, 0.0886], ["Au", "4e", 0.3512, 0.066, 0.9281], ["H", "4e", 0.0229, 0.1923, 0.1277], ["H", "4e", 0.123, 0.6724, 0.6297], ["H", "4e", 0.2211, 0.6691, 0.341], ["H", "4e", 0.3168, 0.7038, 0.6975], ["S", "4e", 0.1457, 0.1732, 0.0067], ["S", "4e", 0.2797, 0.1569, 0.4992], ["S", "4e", 0.3766, 0.0345, 0.741], ["S", "4e", 0.4691, 0.0393, 0.158], ["O", "4e", 0.0748, 0.7202, 0.3349], ["O", "4e", 0.1159, -0.0003, 0.7213], ["O", "4e", 0.1557, 0.0915, 0.5533], ["O", "4e", 0.1785, 0.7362, 0.6633], ["O", "4e", 0.2017, 0.1152, 0.4225], ["O", "4e", 0.4056, 0.163, 0.7462], ["O", "4e", 0.4485, 0.6539, 0.983], ["O", "4e", 0.4677, 0.0177, 0.3113]], "relaxed_in": "r²SCAN", "starting_structure": "a calculated one from the Materials Project"}, "ground_state": {"method": "r²SCAN", "program": "our DFT code", "energy_above_hull_meV_per_atom": 49, "magnetic_order": "none"}, "notes_on_the_results": {"notes": ["The rest of the states lies in shells that aren't named, such as most elements' outer s, or in no orbital, as between the atoms. At the conduction-band bottom it is so large that the named shells are a poor description. Most metals' empty p shells aren't projected on, so their neighbours' counts and shares take in part of that weight.", "The remaining notes are on the crystal's structure and ground state.", "The ground state's band edges weren't searched for again with spin–orbit coupling, so its gap with that may be too wide."]}, "run_times": {"this_property": ["Our DFT code, r²SCAN single point with density of states (80 atoms, 45 k-points, 220-point k-mesh for the density of states): 6.6 min on 16 vCPUs (AMD EPYC)."]}}